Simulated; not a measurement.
{"formula": "Ca3Al2Si3O12", "space_group": "Ia-3d", "property": "point defect", "of": {"defect": "Ti on Al's site"}, "method": {"name": "DD-RSH-CAM supercell at one k-point, with the atoms held where r²SCAN left them after a search in PBEsol, and corrected for its size", "program": "Our DFT code for the hybrid's energies, with VASP 6.6.1 for the search and the defect's orbitals, our DFT code for the band gap and the permittivities, and pydefect 0.10.1 for the correction", "known_error": "Only four levels of V to Ni in semiconductors were checked, which were 0.5 eV from measured ones on average and up to 1.2. Those checks against measurement, and any on this hybrid's levels in the notes, took its energies from VASP, and weren't repeated with our DFT code's, which are used here."}, "notes": ["Where Ti has a partly filled d or f shell, its levels are less sure, since its structures and spins come from semilocal functionals, and a hybrid too can misplace such a shell.", "Each charge's spin was chosen at a k-point that splits degenerate levels, and in PBEsol unless another came close there, so a higher one may be the true one. Only the nearest neighbours are listed, so longer bonds may be left out.", "In our tests on nine oxides of Zn, Cd or main-group metals, DD-RSH-CAM's gap was always wider than the measured one, by 0.7 eV on average. So this gap may be too wide, and levels may lie nearer one edge or both than is given.", "The remaining notes are on the crystal's structure and ground state.", "The gap in r²SCAN is typically 20 to 30% too narrow, by our tests."], "values": {"host_band_gap_eV": 9.18, "stable_charges": [1, 0, -1], "transition_levels": [{"charges": "+1/0", "above_valence_band_eV": 4.55, "below_conduction_band_eV": 4.63}, {"charges": "0/-1", "above_valence_band_eV": 7.57, "below_conduction_band_eV": 1.61}]}, "structure": {"cell": {"a": 11.846}, "sites": [["Ca", "24c", 0.125, 0, 0.25], ["Al", "16a", 0, 0, 0], ["Si", "24d", 0.375, 0, 0.25], ["O", "96h", 0.0383, 0.0451, 0.6512]], "relaxed_in": "r²SCAN", "starting_structure": "a measured one from the Crystallography Open Database"}, "ground_state": {"method": "r²SCAN", "program": "our DFT code", "energy_above_hull_meV_per_atom": 0, "magnetic_order": "none"}, "notes_on_the_results": {"notes": ["Charges from +1 to −3 were calculated, in a supercell of 80 atoms whose images lie 10.3 Å apart. There, at one mean-value k-point, away from Γ, VASP relaxed 19 defect structures with PBEsol, and then, with r²SCAN, the best at each charge that the defect held. A relaxation stops, often at its first step in the second functional, once it is predicted to gain under 4 meV more in the first or 8 meV in the second, and that gain is counted. One that runs out of steps may have up to 50 meV left. The size correction (after Kumagai and Oba) uses a static permittivity of 8.6.", "VASP then ran DD-RSH-CAM on five of the defect's structures and on the perfect cell, with the atoms held. Those are the states that were stable in r²SCAN or might become so, with any other spin that lay lowest in PBEsol but that neither of the two could hold, and the hybrid hasn't tested any other charge. The valence-band top is the perfect cell's highest level, moved by r²SCAN's step from its k-point to the true top, and the gap of 9.2 eV is DD-RSH-CAM's by our DFT code. DD-RSH-CAM's share of exact exchange falls from 100% at short range to 33% at long range, which is the inverse of the crystal's electronic permittivity, and is half way between at 0.3 Å. Our DFT code then ran each of VASP's DD-RSH-CAM supercells again, with its own PAW files, starting from VASP's spins, and sought no other spin. The hybrid's energies and forces, the potentials for its size corrections and the perfect cell's levels are all our DFT code's. VASP's runs give only the shapes and heights of the defect's orbitals, which decide whether a state counts, and the atoms' shares of the spin.", "As the Fermi level rises through the gap, the defect's charge goes from +1 to 0, then −1. (+1/0) lies 4.55 eV above the valence-band top and 4.63 eV below the conduction-band bottom. (0/−1) lies 7.57 eV above the valence-band top and 1.61 eV below the conduction-band bottom.", "Counting from the valence-band top, the study from r²SCAN's energies, in HSE06's gap of 7.1 eV, has (+1/0) at 4.06 eV; (0/−1) at 6.16 eV. That puts (+1/0) 3.01 eV and (0/−1) 0.90 eV below HSE06's conduction-band bottom. That study's figures are by VASP.", "At a charge of +1, it has 6 O at 1.96 Å, where Al had 6 O at 1.92 Å. At a charge of 0, with one unpaired electron and 98% of the atoms' spin on one Ti, it has 6 O at 2.03 Å, where Al had 6 O at 1.92 Å. At a charge of −1, with two unpaired electrons and 97% of the atoms' spin on one Ti, it has 6 O at 2.09 to 2.12 Å, where Al had 6 O at 1.92 Å."]}, "run_times": {"this_property": ["Our DFT code, r²SCAN DFPT permittivity and Born charges with their ground state (80 atoms, 3×3×3 k-mesh, further k-points of its own for the field's response): 54 s on 16 vCPUs (AMD EPYC).", "Our DFT code, RPA@r²SCAN dielectric matrix at one q-point with its ground state (80 atoms, 1 k-point, 3,468 empty bands, 100 eV screening cutoff): 5.2 min on 16 vCPUs (Intel Xeon).", "Our DFT code, DD-RSH-CAM single point (80 atoms, 2×2×2 k-mesh): 4.4 min on 16 vCPUs (AMD EPYC).", "Our DFT code, r²SCAN single point (80 atoms, 3×3×3 k-mesh): 8 s on 16 vCPUs (AMD EPYC).", "Our DFT code, HSE06 single point (80 atoms, 2×2×2 k-mesh): 2.9 min on 16 vCPUs (AMD EPYC).", "Our DFT code, r²SCAN single point with band energies (80 atoms, 3×3×3 k-mesh, bands at 4 k-points): 12 s on 16 vCPUs (AMD EPYC).", "Our DFT code, r²SCAN DFPT Γ-point phonons, permittivity and Born charges with their ground state (80 atoms, 3×3×3 k-mesh, further k-points of its own for the field's response): 9.0 min on 16 vCPUs (Intel Xeon).", "pydefect, finite-size charge corrections, 31 runs: 2 to 3 s each on 4 vCPUs, summing to 77 s.", "Our DFT code, DD-RSH-CAM single point of a supercell, 6 runs (80 atoms, 1 k-point): from 4.5 min to 31 min (spin-polarised) on 4 vCPUs (Intel Xeon), summing to 88 min.", "Its runs, timed or not, include those on the perfect crystal, and the semilocal search for the defect's structures."]}}